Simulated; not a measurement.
{"formula": "CoSi", "space_group": "P2_13", "property": "the elastic constants, and the bulk, shear and Young's moduli", "method": {"name": "small strains, starting from the crystal as relaxed in BEEF-vdW", "program": "VASP 6.6.1", "run_in": "BEEF-vdW", "as_run": ["VASP strained the relaxed crystal, in BEEF-vdW."], "in_general": "The cell is strained slightly along each independent direction, its atoms are relaxed, and the elastic constants are read from the stresses, in the ground state's own method and magnetic order. The moduli are Hill's means for a dense polycrystal at 0 K. They say how a perfect crystal gives at first, and nothing of when it yields or breaks. Our DFT code, VASP or ABINIT gives the forces and stresses, and our own scripts fit the constants to them. Outside our DFT code they also relax the atoms, and they correct VASP's stress for its cutoff."}, "notes": ["VASP strained the relaxed crystal, in BEEF-vdW."], "structure": {"cell": {"a": 4.436}, "sites": [["Co", "4a", 0.1047, 0.1047, 0.1047], ["Si", "4a", 0.4066, 0.4066, 0.4066]], "relaxed_in": "BEEF-vdW", "starting_structure": "a measured one from the Crystallography Open Database"}, "values": {"bulk_modulus_in_GPa": 216, "shear_modulus_in_GPa": 116, "Young's_modulus_in_GPa": 296}, "notes_on_the_results": {"notes": ["Elastic constants in GPa (atoms relaxed under strains of about 2%): C₁₁ = 366, C₁₂ = 141, C₄₄ = 119.", "A polycrystal, by Hill's mean: bulk modulus 216 GPa, shear modulus 116 GPa, Young's modulus 296 GPa, Poisson's ratio 0.27."]}, "run_times": {"this_calculation": ["The learned potential PET-OMat, finite-difference Hessian to precondition DFT's relaxation, 2 runs (8 atoms): 11 to 12 s each on 4 vCPUs (AMD EPYC).", "VASP, BEEF-vdW relaxation in a fixed cell for the elastic constants, 2 runs (8 atoms, 15×15×15 k-mesh): 30 min (3 steps) and 31 min (4 steps) on 16 vCPUs (AMD EPYC).", "Together these used 16 vCPU-hours."]}}